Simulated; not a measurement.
{"formula": "Ba3O", "space_group": "Cmme", "property": "phonon spectrum", "method": {"name": "harmonic phonons by finite displacements in r²SCAN+rVV10", "program": "Our DFT code for the forces and phonopy 4.13 for the interpolation, with our own scripts for the force constants and sums", "known_error": "In our tests of r²SCAN, 11 of 136 crystals with a measured structure had an imaginary mode, and in 7 crystals whose lowest mode was at 20i to 73i cm⁻¹, VASP's lay within 9 cm⁻¹ of it."}, "notes": ["The force constants are from frozen waves at 6 distinct wavevectors, on a superlattice that is at least 12 Å across. The softest waves were calculated again with more k-points.", "The electrons are smeared by 0.15 eV, which weakens any anomaly that comes from the Fermi surface.", "The zone's boundary is listed only where a wave doubles the cell.", "The k-points can move a metal's low modes far: in our tests a denser mesh raised one by half in one metal, and made a large imaginary one real in another.", "The spectrum is that of this magnetic state, and weak moments that the real metal lacks could hide an instability.", "The dispersion's lines are in the reciprocal axes of the conventional cell, and run from Γ up to the wave that doubles the primitive cell. A point with * is interpolated, which is least sure for the lowest branches, and can make a real mode imaginary.", "A negative frequency is an imaginary one.", "Wavevectors q are in the reciprocal axes of the conventional cell. After ≡ comes the shortest equivalent one.", "The remaining notes are on the crystal's structure and ground state.", "r²SCAN+rVV10 can give a metal moments that are too large, or that the real one lacks, and can choose the wrong order."], "caution": "Some of these results are doubtful; see the notes after them.", "structure": {"cell": {"a": 6.363, "b": 20.355, "c": 6.657}, "sites": [["Ba", "4g", 0, 0.25, 0.2515], ["Ba", "8m", 0, 0.067, 0.7995], ["O", "4a", 0.25, 0, 0]], "relaxed_in": "r²SCAN+rVV10", "starting_structure": "a calculated one, made by putting other elements into a structure from the Materials Project or the Crystallography Open Database and relaxing it with the learned potential PET-OMat"}, "values": {"has_imaginary_modes": true, "most_imaginary_frequency_cm-1": -20, "most_imaginary_at": "q = (1/2, 1/2, 1/2)", "highest_frequency_cm-1": 411, "optical_frequencies_at_gamma_cm-1": [30, 32, 46, 49, 50, 53, 59, 72, 74, 74, 74, 74, 114, 126, 156, 233, 235, 279, 308, 316, 409], "frequencies_at_zone_boundary_cm-1": {"q = (1/2, 1/2, 1/2)": [-20, -20, 34, 34, 39, 39, 46, 46, 48, 48, 54, 54, 71, 71, 89, 89, 144, 144, 246, 246, 302, 302, 361, 361], "q = (1, 0, 0) ≡ (0, 1, 0)": [14, 15, 23, 23, 29, 39, 48, 49, 53, 59, 72, 74, 74, 74, 75, 114, 126, 156, 234, 235, 277, 308, 316, 410], "q = (0, 0, 1/2)": [23, 24, 25, 30, 35, 37, 41, 42, 44, 49, 61, 71, 73, 74, 77, 112, 125, 153, 233, 238, 277, 311, 317, 410], "q = (1/2, 1/2, 0)": [24, 24, 32, 32, 40, 40, 42, 42, 49, 49, 60, 60, 73, 73, 84, 84, 145, 145, 246, 246, 311, 311, 357, 357], "q = (1, 0, 1/2) ≡ (0, 1, 1/2)": [25, 26, 29, 29, 33, 37, 38, 39, 43, 50, 64, 70, 73, 74, 75, 112, 126, 153, 233, 238, 277, 308, 318, 411]}, "dispersion_cm-1": {"(ζ, 0, 0)": {"ζ = 0": [0, 0, 0, 30, 32, 46, 49, 50, 53, 59, 72, 73, 74, 74, 74, 114, 125, 156, 233, 235, 279, 308, 316, 409], "ζ = 1/4*": [16, 17, 20, 33, 44, 45, 46, 46, 51, 53, 58, 61, 69, 82, 82, 96, 137, 152, 238, 241, 305, 309, 313, 396], "ζ = 1/2*": [22, 28, 28, 33, 40, 41, 41, 42, 49, 50, 60, 60, 73, 73, 84, 85, 145, 145, 245, 246, 311, 311, 356, 357], "ζ = 3/4*": [16, 21, 27, 33, 34, 45, 47, 48, 52, 53, 57, 60, 70, 81, 83, 97, 137, 152, 239, 242, 304, 309, 313, 396], "ζ = 1": [14, 15, 23, 23, 29, 39, 48, 49, 53, 59, 72, 74, 74, 74, 75, 114, 126, 156, 234, 235, 277, 308, 316, 410]}, "(0, ζ, 0)": {"ζ = 0": [0, 0, 0, 30, 32, 46, 49, 50, 53, 59, 72, 73, 74, 74, 74, 114, 125, 156, 233, 235, 279, 308, 316, 409], "ζ = 1/4*": [4, 5, 9, 29, 31, 46, 49, 49, 53, 59, 72, 74, 74, 74, 74, 114, 126, 156, 233, 235, 278, 308, 316, 409], "ζ = 1/2*": [9, 9, 18, 27, 28, 46, 47, 49, 53, 59, 72, 74, 74, 74, 74, 114, 126, 156, 233, 235, 278, 308, 316, 409], "ζ = 3/4*": [12, 13, 25, 25, 25, 42, 48, 49, 53, 59, 72, 74, 74, 74, 75, 114, 126, 156, 234, 235, 277, 308, 316, 410], "ζ = 1": [14, 15, 23, 23, 29, 39, 48, 49, 53, 59, 72, 74, 74, 74, 75, 114, 126, 156, 234, 235, 277, 308, 316, 410]}, "(0, 0, ζ)": {"ζ = 0": [0, 0, 0, 30, 32, 46, 49, 50, 53, 59, 72, 73, 74, 74, 74, 114, 125, 156, 233, 235, 279, 308, 316, 409], "ζ = 1/8*": [7, 7, 11, 29, 32, 43, 48, 51, 51, 57, 71, 73, 74, 74, 74, 114, 125, 155, 233, 235, 278, 309, 315, 409], "ζ = 1/4*": [13, 14, 21, 29, 33, 38, 47, 47, 51, 52, 68, 73, 73, 74, 76, 113, 125, 154, 233, 237, 278, 313, 313, 410], "ζ = 3/8*": [19, 20, 28, 29, 33, 38, 43, 45, 45, 49, 64, 72, 73, 74, 77, 112, 125, 153, 233, 238, 277, 311, 316, 410], "ζ = 1/2": [23, 24, 25, 30, 35, 37, 41, 42, 44, 49, 61, 71, 73, 74, 77, 112, 125, 153, 233, 238, 277, 311, 317, 410]}}, "density_of_states": {"bin_width_cm-1": 25, "percent_of_modes": [7, 28, 17, 11, 2, 6, 2, 0, 0, 8, 0, 2, 9, 1, 1, 2, 2], "percent_imaginary": 1.9}, "mean_frequency_cm-1": null, "zero_point_energy_meV_per_atom": null, "vibrational_entropy_J_per_K_mol_atoms": null, "isochoric_heat_capacity_J_per_K_mol_atoms": null}, "ground_state": {"method": "r²SCAN+rVV10", "program": "our DFT code", "energy_above_hull_meV_per_atom": 37, "magnetic_order": "ferromagnetic", "kind_of_order_is_decided_in_this_method": false}, "notes_on_the_results": {"notes": ["There are imaginary modes at 1 of the 6 wavevectors that were calculated. The lowest calculated mode is 20i cm⁻¹ at q = (1/2, 1/2, 1/2). It has 100% of its kinetic energy on Ba. Ba moves furthest. So in r²SCAN the crystal would distort at 0 K, but that functional can invent such a mode in a magnetic metal. In our test it gave a stable ferromagnet (hcp Co) a mode of about 250i cm⁻¹ in two codes, where PBEsol has a real one at 266 cm⁻¹.", "The sums over the modes don't count as values, since they need every mode to be real. With every imaginary mode, which is 1.9% of all, taken as a real one of the same size, the sums over the zone give a mean frequency of 121 cm⁻¹, a zero-point energy of 22.4 meV per atom, and at 298 K an entropy of 49.8 and a heat capacity of 23.8 J/(K·mol of atoms). The lowest gap in the spectrum runs from 114 to 125 cm⁻¹.", "The forces are those of its calculated ferromagnetic order at 0 K.", "The remaining notes are on the crystal's structure and ground state.", "The magnetic order is undecided, since a rougher run with opposed spins, which are slight within the atomic spheres, ended near or below parallel spins and wasn't followed up."]}, "run_times": {"this_property": ["Our DFT code, r²SCAN+rVV10 single point, 48 runs (spin-polarised): from 3.2 min (8 atoms, 256 k-points) to 27 min (16 atoms, 256 k-points) on 16 vCPUs, summing to 8.7 h.", "phonopy, phonon spectrum and thermal properties from given force constants (8 atoms): 2 s on 4 vCPUs (AMD EPYC).", "phonopy, phonon density of states from given force constants (8 atoms): 1 s on 4 vCPUs (AMD EPYC).", "phonopy, phonon dispersion from given force constants (8 atoms): 2 s on 4 vCPUs (AMD EPYC).", "Together these used 139 vCPU-hours."]}}